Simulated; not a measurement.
{"formula": "ZnS", "space_group": "P6_3mc", "property": "shifts of the vibrations at Γ with pressure", "method": {"name": "harmonic modes at Γ, from force constants by perturbation theory in r²SCAN, in cells with 2% less and more volume, with the shape and atoms relaxed", "program": "The DFT code, with our own scripts for the modes and their slopes", "known_error": "In our tests on 14 insulators without moments, half of 62 measured slopes, all under 10 cm⁻¹ per GPa, were met within 0.4, and nine in ten within 1.1."}, "notes": ["A Grüneisen parameter is −d ln ν/d ln V, and a slope is that times the frequency over the bulk modulus, both at zero pressure and 0 K.", "In our tests, two codes' Grüneisen parameters differed by up to 0.15 for lines above 170 cm⁻¹, and mostly by up to 0.4 for those from 90 to 150, and none under 90 was compared. For a line near 90 cm⁻¹ that pressure softens fast, they were −5.9 and −4.4.", "Polar modes are taken at their transverse frequencies.", "The remaining notes are on the crystal's structure and ground state.", "The gap in r²SCAN is typically 20 to 30% too narrow, by our tests."], "values": {"highest_mode_slope_cm-1_per_GPa": 6.0, "highest_mode_gruneisen_parameter": 1.39, "least_gruneisen_parameter_of_modes_from_50_cm-1": -1.1, "modes": [{"frequency_cm-1": 72, "symmetry": "E2", "allowed_in": "Raman", "gruneisen_parameter": -1.1, "slope_cm-1_per_GPa": -1.0, "kinetic_energy_and_motion": "Zn 75%, S 25%"}, {"frequency_cm-1": 195, "symmetry": "B1", "allowed_in": "neither Raman nor infrared", "gruneisen_parameter": 0.94, "slope_cm-1_per_GPa": 2.4, "kinetic_energy_and_motion": "Zn 97%"}, {"frequency_cm-1": 271, "symmetry": "A1", "allowed_in": "Raman and infrared", "gruneisen_parameter": 1.9, "slope_cm-1_per_GPa": 6.6, "kinetic_energy_and_motion": "S 67%, Zn 33%; stretches Zn–S"}, {"frequency_cm-1": 275, "symmetry": "E1", "allowed_in": "Raman and infrared", "gruneisen_parameter": 1.73, "slope_cm-1_per_GPa": 6.1, "kinetic_energy_and_motion": "S 67%, Zn 33%; stretches Zn–S"}, {"frequency_cm-1": 282, "symmetry": "E2", "allowed_in": "Raman", "gruneisen_parameter": 1.84, "slope_cm-1_per_GPa": 6.6, "kinetic_energy_and_motion": "S 75%, Zn 25%; stretches Zn–S"}, {"frequency_cm-1": 339, "symmetry": "B1", "allowed_in": "neither Raman nor infrared", "gruneisen_parameter": 1.39, "slope_cm-1_per_GPa": 6.0, "kinetic_energy_and_motion": "S 97%"}], "bulk_modulus_GPa": 78, "percent_change_of_axes_for_1_percent_of_volume": {"a": 0.34, "c": 0.32}}, "measured": ["Measured: bulk modulus 76 GPa (single crystal).", "Measured: bulk modulus 80 GPa (energy-dispersive x-ray diffraction in a diamond anvil cell)."], "structure": {"cell": {"a": 3.806, "c": 6.245}, "sites": [["Zn", "2b", "1/3", "2/3", 0], ["S", "2b", "1/3", "2/3", 0.3743]], "relaxed_in": "r²SCAN", "starting_structure": "a measured one from the Crystallography Open Database"}, "ground_state": {"method": "r²SCAN", "program": "dft", "energy_above_hull_meV_per_atom": 0, "magnetic_order": "none"}, "notes_on_the_results": {"notes": ["A separate calculation of its harmonic spectrum, by frozen waves, found no imaginary mode at its own wavevectors."]}, "run_times": {"this_property": ["r²SCAN relaxation in a fixed cell, 5 runs (4 atoms, 600 k-points): from 6 s (1 step) to 12 s (3 steps) on 4 vCPUs (AMD EPYC), summing to 47 s.", "r²SCAN DFPT Γ-point phonons with their ground state, 3 runs (4 atoms, 245 k-points): 12 to 13 s each on 4 vCPUs (AMD EPYC), summing to 38 s.", "Together these used 5.7 vCPU-minutes."]}}